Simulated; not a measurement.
{"formula": "Na2ZnV2O7", "space_group": "P-42_1m", "property": "surface energy and band edges", "of": {"face": "(1 0 1)", "termination": "O (out of 3 O), with Na at 0.96 Å, 2 O (out of 3 O) at 1.23 Å and V at 1.41 Å beneath it as cut"}, "method": {"name": "r²SCAN on a slab, with HSE06 for the band edges that are marked so", "program": "dft", "known_error": "In our tests on ten faces, ionisation energies were on average 0.4 eV off in HSE06 and 0.8 in r²SCAN, and up to 1.1 and 1.7 too low (MgO), and seven faces' affinities 0.3 and 0.4 eV off on average, and up to 0.9 and 1.2; the surface energy is untested."}, "notes": ["The band edges are the crystal's own, and leave out the face's states in the gap.", "The cut isn't flat, but goes round some atoms.", "The cut breaks 17.5 Na–O (2.45 to 2.85 Å) and 2.5 Zn–O (1.93 Å) bonds per nm², for the two new faces together.", "The slab is bare and stoichiometric. A learned potential (PET-OMat) chose its cut and starting positions, from which r²SCAN relaxed it, with its middle held. A reconstruction may have been missed.", "The remaining notes are on the crystal's structure and ground state.", "In a chromate or an alkali metal's vanadate, the gap in r²SCAN can be too wide, as four were by 15 to 23% in our tests."], "caution": "Some of these results are doubtful; see the notes after them.", "values": {"surface_energy_J_per_m2": 0.43, "ionisation_energy_eV": 7.78, "electron_affinity_eV": 4.2, "ionisation_energy_hse06_eV": 8.64, "electron_affinity_hse06_eV": 3.74, "gap_at_face_eV": 2.99, "filled_surface_states_above_valence_top_eV": 0.59, "tensile_surface_stress_averaged_over_directions_N_per_m": 0.7, "outer_atoms_move_out_from_slab_middle_A": {"O": 0.25}}, "structure": {"cell": {"a": 8.248, "c": 5.062}, "sites": [["Na", "4e", 0.1639, 0.6639, 0.4915], ["Zn", "2a", 0, 0, 0], ["V", "4e", 0.3548, 0.8548, 0.0776], ["O", "2c", 0, 0.5, 0.7975], ["O", "4e", 0.3526, 0.8526, 0.7527], ["O", "8f", 0.0954, 0.171, 0.7924]], "relaxed_in": "r²SCAN", "starting_structure": "a calculated one from the Materials Project", "slab": {"atoms": 120, "thickness_A": 21.6, "surface_cell": {"a": 8.25, "b": 9.68, "gamma": 90.0}}}, "ground_state": {"method": "r²SCAN", "program": "dft", "energy_above_hull_meV_per_atom": 12, "magnetic_order": "none"}, "notes_on_the_results": {"notes": ["Relaxing moves Na atoms by up to 2.5 Å, so the values are of a face that has rearranged, and may no longer end as it was cut.", "The surface stress isn't converged with thickness: a thinner slab gives 0.9 N/m.", "Another cut of this face gives 0.41 J/m²."]}, "run_times": {"this_property": ["The learned potential PET-OMat, first guess at the structure, which DFT may not use (24 atoms): 15 s on 4 vCPUs (AMD EPYC).", "The learned potential PET-OMat, screening and relaxations of candidate slabs, 3 runs (at most 128 atoms): from 2.8 min (1 face) to 14 min (12 faces) on 16 vCPUs, summing to 21 min.", "r²SCAN relaxation in a fixed cell (72 atoms, 4 k-points, cell with vacuum, 6 steps): 34 s on 4 vCPUs (AMD EPYC 9R45).", "r²SCAN relaxation in a fixed cell, 7 runs (cell with vacuum): from 24 s (96 atoms, 4 k-points, 7 steps) to 2.2 min (48 atoms, 8 k-points, 11 steps) on 16 vCPUs, summing to 7.5 min.", "r²SCAN single point, 6 runs: from 15 s (24 atoms, 54 k-points) to 64 s (72 atoms, 9 k-points, cell with vacuum) on 4 vCPUs, summing to 3.9 min.", "r²SCAN single point, 9 runs (cell with vacuum): from 14 s (96 atoms, 9 k-points) to 63 s (120 atoms, 9 k-points) on 16 vCPUs, summing to 3.9 min.", "r²SCAN single point with band energies, 4 runs (cell with vacuum): from 70 s (96 atoms, 9 k-points, bands at 10 k-points) to 4.7 min (120 atoms, 9 k-points, bands at 14 k-points) on 16 vCPUs, summing to 8.7 min.", "r²SCAN single point with band energies, 2 runs (24 atoms, bands at 1 k-point): 9 s (16 k-points) and 13 s (36 k-points) on 4 vCPUs (Intel Xeon).", "HSE06 single point with band energies (24 atoms, 16 k-points, bands at 1 k-point): 33 s on 16 vCPUs (AMD EPYC).", "HSE06 single point, 4 runs (cell with vacuum): from 63 s (48 atoms, 6 k-points) to 3.6 min (72 atoms, 4 k-points) on 16 vCPUs, summing to 8.6 min.", "Together these used 14 vCPU-hours.", "These runs were for 4 cuts of its faces together."]}}